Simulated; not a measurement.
{"formula": "RhO(OH)", "space_group": "Pmn2_1", "property": "refractive index and optical absorption", "method": {"name": "r²SCAN by independent particles, moved to HSE06's gap, without excitons, local fields, phonons or spin–orbit coupling", "program": "dft", "known_error": "In our tests on 54 crystals with direct gaps over 1.2 eV, it missed the refractive index measured below the gap by 3% on average, while Abbe numbers were about a quarter too high, and absorption near the edge was often only half the measured."}, "notes": ["If this gap lies between the filled and the empty d levels of Rh, excitations within that shell can absorb light far below it.", "The onsets share the error of HSE06's gap. In our tests on 13 compounds of Ru, Rh or Os without moments, to which it gave under 2.3 eV, HSE06's gap was always wider than the measured one, by 0.35 eV on average.", "Coordinates of k are in the reciprocal axes of the conventional cell.", "The remaining notes are on the crystal's structure and ground state.", "In our tests on compounds of Rh, Ir, Pd, Pt or Au with oxygen or a halogen, the gap in r²SCAN was typically 30 to 50% narrower than HSE06's, which may itself be too wide."], "structure": {"cell": {"a": 3.094, "b": 4.312, "c": 4.937}, "sites": [["Rh", "2a", 0, 0.2424, 0], ["O", "2a", 0, 0.0178, 0.362], ["O", "2a", 0, 0.4853, 0.6405], ["H", "2a", 0, 0.2848, 0.5143]], "relaxed_in": "r²SCAN", "starting_structure": "a calculated one from the Open Quantum Materials Database"}, "values": {"refractive_index_at_long_wavelengths": 2.65, "electronic_permittivity": 7.01, "refractive_index_at_589_nm": 2.84, "refractive_index_at_589_nm_by_polarisation": {"along a": 2.75, "along b": 2.82, "along c": 2.94}, "birefringence_at_long_wavelengths": 0.134, "birefringence_at_589_nm": 0.191, "abbe_number": 10, "onset_of_direct_absorption_at_1_per_μm_eV": 3.25, "onset_above_band_gap_eV": 0.45, "onset_of_direct_absorption_at_10_per_μm_eV": 3.33, "direct_absorption_at_589_nm_per_μm": 0, "efficiency_of_an_ideal_solar_cell_0.5_μm_thick_by_direct_absorption_percent": 2.2}, "ground_state": {"method": "r²SCAN", "program": "dft", "energy_above_hull_meV_per_atom": 0, "magnetic_order": "none"}, "notes_on_the_results": {"notes": ["Every transition is moved up by 1.55 eV, which makes the least direct gap 3.24 eV, as in HSE06. The band gap in HSE06 is 2.80 eV, and without phonons nothing is absorbed between the two.", "The transition across r²SCAN's least direct gap, at a point near k = (0.42, 0.1, 0.34), is weak: its Kane energy 2|p|²/m is 0.03 eV, as a mean over polarisations (0.05 along a, 0.02 along b and 0.02 along c). No transition at that point up to 3.0 eV higher has a mean Kane energy of 1 eV. But absorption is strong just above that gap, so the transition across the least direct gap doesn't describe the edge.", "The polarisations' onsets lie close together: their spread, from where one reaches 1 per μm to where all do, is 0.02 eV.", "Up to 10 eV, the mean ε₂, smoothed by 0.1 eV, has peaks of 9.6 at 4.1 eV and 9.3 at 8.0 eV.", "Sunlight (AM1.5G) offers 3.1 mA/cm² above the band gap of 2.80 eV, of which a film 500 nm thick on a mirror, with no reflection at its front, absorbs 0.9 by direct transitions. With only the radiative loss of a perfect absorber with that gap, a film's efficiency would be 2.2%. With so indirect a gap a real film also absorbs with a phonon's help, as silicon does, and could be far more efficient."]}, "run_times": {"this_property": ["HSE06 single point with band energies (8 atoms, 250 k-points, bands at 11 k-points): 29 s on 16 vCPUs (Intel Xeon).", "r²SCAN single point with independent-particle optics (8 atoms, 240 k-points, 120-point k-mesh for the optics, 59 bands, k·p interpolation between the k-points): 51 s on 4 vCPUs (Intel Xeon).", "r²SCAN single point with independent-particle optics (8 atoms, 240 k-points, 1 k-point for the optics, 21 empty bands): 7 s on 4 vCPUs (Intel Xeon).", "Together these used 12 vCPU-minutes."]}}